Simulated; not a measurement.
{"formula": "Th2Ni7", "space_group": "R-3m", "property": "magnetic moments under pressure", "method": {"name": "r²SCAN, from cells of slightly less and more volume with the shape and atoms relaxed, at 0 K", "program": "dft", "known_error": "In our tests of r²SCAN on three strongly magnetic metals, the net moment's fall with pressure was within 12% of the measured one in two of them, but three times too small in YFe₂, and in 29 crystals whose d ln m/d ln V was 1 or more, another meta-GGA found no magnetic order in half, and typically differed by a factor of two in the rest."}, "notes": ["The values leave out spin–orbit coupling."], "caution": "The crystal's structure or ground state is in some doubt; see the notes after the results.", "structure": {"cell": {"a": 4.953, "c": 36.733}, "sites": [["Th", "6c", 0, 0, 0.355], ["Th", "6c", 0, 0, 0.4506], ["Ni", "3a", 0, 0, 0], ["Ni", "6c", 0, 0, 0.1122], ["Ni", "6c", 0, 0, 0.2213], ["Ni", "9d", 0.5, 0, 0.5], ["Ni", "18h", 0.1663, 0.8337, 0.7244]], "relaxed_in": "r²SCAN", "starting_structure": "a calculated one from the Materials Project"}, "values": {"log_moment_slope_with_log_volume": 5.12, "hydrostatic_bulk_modulus_GPa": 156}, "ground_state": {"method": "r²SCAN", "program": "dft", "energy_above_hull_meV_per_atom": 0, "magnetic_order": "ferromagnetic", "kind_of_order_is_decided_in_this_method": false}, "notes_on_the_results": {"notes": ["With 2% less and more volume (steps of 0.02 in ln V), and the shape and atoms relaxed, in the same magnetic order, the pressure changes by +3.27 and −2.98 GPa, which is a bulk modulus of 156 GPa. Each 1% of volume changes a by 0.31% and c by 0.37%.", "The integral of the spin density's size, which is 0.13 μB per atom, changes by −10.70% when squeezed and by +9.79% when stretched, so d ln m/d ln V is 5.12. The net moment changes by −0.066 and +0.059 μB per formula unit.", "The remaining notes are on the crystal's structure and ground state.", "The magnetic order is undecided, since the lowest states are too close to rank with confidence. DFT often gives a metal weak moments that the real one lacks, so this one's may not be real."]}, "run_times": {"this_property": ["r²SCAN relaxation in a fixed cell, 5 runs (18 atoms, 432 k-points, spin-polarised): from 56 s to 3.1 min (both of those: 3 steps) on 16 vCPUs, summing to 7.2 min."]}}